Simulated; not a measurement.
{"formula": "SrPuI6", "space_group": "C2/c", "property": "orbital make-up of the electronic states", "method": {"name": "r²SCAN+rVV10, with Löwdin's projections of the states", "program": "our DFT code", "known_error": "In our tests on 61 crystals, our DFT code and VASP agreed within 0.05 eV on a centre and 1 point on a share nine times in ten, but another choice of orbitals often changes a share by 10 to 60% of itself, and typically moves a centre by 0.1 eV, or by 0.3 for an early metal's d and 0.7 for a metal's p."}, "notes": ["Our DFT code projects the states on free atoms' orbitals, made orthogonal by Löwdin's method, and our own script averages over energy, so counts and shares are approximate.", "A shell's centre is the mean energy of the middle 80% of its filled states, over all its element's atoms, and its marks are the means around their 10% and 90% points. Its count includes its share of the bonds, so a formally empty shell has one too.", "Energies are from the valence-band top, and states are counted down to −12 eV, or −17 for Pu 6d and I 5p. A shell may have gaps between its marks, so its centre is a mean and needn't be a level. Weight in a distant band can pull a mark far out, and the centre too.", "In reality the 5f states of Pu are much changed by spin–orbit coupling and by correlation, which are left out, so their figures are only a rough guide.", "The shares of the highest filled and the lowest empty state are means over any states that are degenerate with them. Those within 0.3 eV can differ, since a flatter band nearby can outweigh that state.", "The rest of the states lies in shells that aren't named, such as most elements' outer s, or in no orbital, as between the atoms. Most metals' empty p shells aren't projected on, so their neighbours' counts and shares take in part of that weight.", "The empty d shell of Sr is projected on for the shares, and not for the counts.", "The d shells of Sr and Pu are wide enough to take in part of the neighbours' states, so their weight in the filled states can be too high.", "These states are calculated without spin–orbit coupling, which would split I 5p.", "The remaining notes are on the crystal's structure and ground state.", "A partly filled 5f shell has several states in r²SCAN, and a calculation can end in one that is up to 0.1 eV per atom above the lowest, with another gap and another ranking of the magnetic orders.", "r²SCAN puts the filled 5f levels of plutonium too high and the empty ones too low, so the real gap may be much wider than r²SCAN's, as it was by 1.5 to 2 eV in our tests of three dioxides.", "r²SCAN+rVV10 can choose the wrong magnetic order, or give one to a crystal that really has none."], "caution": "The crystal's structure or ground state is in some doubt; see the notes after the results.", "structure": {"cell": {"a": 7.808, "b": 13.481, "c": 14.015, "beta": 100.68}, "sites": [["Sr", "4e", 0, 0.081, 0.25], ["Pu", "4e", 0, 0.416, 0.25], ["I", "8f", 0.1208, 0.2616, 0.1226], ["I", "8f", 0.1048, 0.4223, 0.6262], ["I", "8f", 0.1463, 0.089, 0.6201]], "relaxed_in": "r²SCAN+rVV10", "starting_structure": "a guess, made by putting other elements into another crystal's structure, and relaxing or resizing it with learned potentials"}, "values": {"filled_shells": {"Pu 6d": {"electrons_per_atom": 2.4, "centre_eV": null, "lower_mark_eV": null, "upper_mark_eV": -1.2}, "Pu 5f": {"electrons_per_atom": 5.1, "centre_eV": -1.26, "lower_mark_eV": -1.8, "upper_mark_eV": -0.3}, "I 5p": {"electrons_per_atom": 5.3, "centre_eV": -1.22, "lower_mark_eV": -2.3, "upper_mark_eV": -0.3}}, "shares_within_0.3_eV_of_the_valence_band_top_percent": {"I 5p": 85, "Pu 5f": 12, "Sr 4d": 1, "Pu 6d": 1, "the rest": 1}, "shares_within_0.3_eV_of_the_conduction_band_bottom_percent": {"Pu 5f": 76, "I 5p": 22, "Sr 4d": 1, "the rest": 1}, "shares_of_the_highest_filled_state_percent": {"I 5p": 86, "Pu 5f": 12, "Sr 4d": 1}, "shares_of_the_lowest_empty_state_percent": {"Pu 5f": 88, "I 5p": 11, "Sr 4d": 1, "the rest": 1}}, "ground_state": {"method": "r²SCAN+rVV10", "program": "our DFT code", "energy_above_hull_meV_per_atom": 38, "magnetic_order": "antiferromagnetic"}, "notes_on_the_results": {"notes": ["Part of Pu 6d lies far down, among the s bands, which pull its lower mark down to −11.4 eV, and can pull its centre too, which comes out at −3.38 eV, so neither is given as a value.", "The remaining notes are on the crystal's structure and ground state.", "The ground state's moments on plutonium are the spins alone, without the orbital moments that spin–orbit coupling brings. The real moments on plutonium, and their order, may be quite different, or they may vanish.", "A distortion to a lower symmetry strains the crystal by up to 0.7% and shifts atoms by up to 0.03 Å, which is averaged out in the structure that is given."]}, "run_times": {"this_property": ["Our DFT code, r²SCAN+rVV10 single point with density of states, 2 runs (32 atoms, 36 k-points, 140-point k-mesh for the density of states, spin-polarised): 77 min to 3.2 h each on 16 vCPUs (Intel Xeon).", "Of these, the runs added for the analysis of the shells (methods run: r²SCAN+rVV10) used 52 vCPU-hours.", "Of these, the runs added for the analysis of the band edges (methods run: r²SCAN+rVV10) used 21 vCPU-hours.", "A calculation may also rest on runs that weren't added for it."]}}